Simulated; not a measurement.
{"material": "amorphous SiO₂/largely crystalline HfO₂ with an oxide layer of 75% La and 25% Nb", "family": "dipole layers between amorphous silica and largely crystalline hafnia", "design": {"dopant": "Nb", "codopant": "La", "share": 75}, "added_cations_1e14_per_cm2": {"La": 5.44, "Nb": 1.81}, "method": "Learned potentials made this structure. NEP89 quenched the two films, and PET-MAD relaxed them, and then, with every mass set to 25 u, melted the middle of the stack at 5000 K, held it at 3200 K for 4.5 ps, cooled it to 1400 K in 9 ps and then to 100 K, and relaxed it. r²SCAN at 500 eV (PAW, Γ point, dipole correction) then relaxed it for up to 12 steps, towards 0.12 eV/Å. Atoms tagged 0 stayed where the potentials put them, and those tagged 2 moved as one body. The undoped stacks' and crystalline oxides' values were calculated beforehand in the DFT code, with the same PAW files. A threshold shift is the vacuum step of a blank, which is the same stack with a layer of HfO₂, less this stack's.", "check_against_measurements": "This method missed its check: for six elements, differences between mean shifts were 0.32 V off, where 0.25 was allowed and predicting no change gives 0.44. That supports a large change's direction, and not its size. The other quantities are unchecked. No measured shift was compared for Nb.", "limits": "There is no silicon channel, gate metal or fixed charge, and the layer was put at the interface by hand. The potentials have no explicit long-range electrostatics. PET-MAD's energies favour large dipoles more than r²SCAN's do, so it probably exaggerates differences between layers. The slab's free faces can set its gap. The melt's height is fixed by an assumed volume for each oxide, which the added thickness mostly repeats.", "note": "This is one small glass. Its step scatters from glass to glass by 0.6 to 1.2 V, depending on the layer, so only the mean of many is a prediction. A state's shares are as the DFT code divides it among the atoms, and another division would give other shares.", "zero_of_the_shifts": "The blank only adds HfO₂ to HfO₂, which should shift nothing, yet its vacuum step lies 0.26 ± 0.05 V from that of the stack with no layer, for an unknown cause. So the zero of these shifts is unsure by about that much, and those from the blank were mostly more negative than the measured ones.", "threshold_shift_of_all_cells_V": {"mean": -0.548, "standard_error": 0.065, "cells": 128, "mean_from_the_stack_with_no_layer": -0.283}, "r2SCAN": {"vacuum_step_hafnia_less_silica_eV": -1.235, "slab_gap_eV": 3.814, "highest_filled_state_shares": {"O": 0.95, "Si": 0.0, "Hf": 0.05, "La": 0.0, "Nb": 0.0}, "lowest_empty_state_shares": {"O": 0.35, "Si": 0.0, "Hf": 0.13, "La": 0.05, "Nb": 0.46}, "threshold_shift_V": -0.542, "largest_force_left_eV_per_angstrom": 0.684, "dopants": {"La": {"effective_coordination_number": 5.62, "oxygen_bond_angstrom": 2.424, "share_of_its_oxygens_on_Si": 0.52, "share_of_its_oxygens_on_Hf": 0.52}, "Nb": {"effective_coordination_number": 4.2, "oxygen_bond_angstrom": 1.884, "share_of_its_oxygens_on_Si": 0.0, "share_of_its_oxygens_on_Hf": 0.67}}, "Si_O_Si_bridges": 43, "oxygens_on_one_Si": 11, "O_O_bonds": 0}, "structure_from_the_learned_potentials": {"cell_angstrom": [10.5, 10.5, 30.0], "elements": "O O Si O Si Si Si O O O O Si O O O O O O O Si O Si O Si O Si Si O O Si O Si O O O O O Si O O Si O Si Si O O Si O O O O Si Si O O O Si O Si O O O O O O O O Si O Si Si O O O O O Hf O O Hf Hf Hf O O Hf O O O O O Hf O O Hf Hf Hf Hf O O O O O Hf O Hf O O O Hf O O O O O O O Hf Hf Hf Hf Hf O Hf Hf O O O O O O Hf O O Hf O O O Hf O O Hf O O O La O O O La La Nb La O O La O O O O La O O O Nb O O", "tags": "1010111001001001011010101001001001000011101110100000010011100111011000101121211111112112222112121211112112212112222211111121211111112111122111111111111111111111111111", "positions_angstrom": [[3.504, 1.494, 10.102], [4.858, 1.587, 7.649], [5.218, 7.138, 9.416], [4.294, 5.002, 6.727], [0.796, 3.648, 11.438], [3.603, 2.439, 11.463], [4.319, 1.083, 14.169], [9.667, 4.363, 6.131], [8.791, 8.791, 8.275], [0.195, 2.654, 12.526], [9.619, 6.216, 7.795], [8.195, 3.984, 6.752], [5.167, 6.658, 10.936], [8.882, 0.385, 5.18], [7.023, 5.058, 6.396], [0.558, 5.27, 11.677], [2.601, 3.229, 5.915], [2.025, 9.488, 12.791], [8.056, 2.541, 10.63], [2.325, 1.642, 6.016], [6.164, 7.691, 14.124], [7.65, 1.052, 6.026], [4.46, 10.002, 13.781], [9.894, 7.629, 8.531], [4.0, 7.674, 12.819], [5.708, 5.776, 6.984], [1.197, 8.036, 6.255], [9.249, 6.827, 12.672], [0.794, 8.129, 7.853], [0.125, 5.529, 6.701], [6.002, 8.583, 9.4], [8.999, 10.402, 8.28], [2.305, 1.253, 7.619], [3.907, 1.26, 15.731], [0.942, 1.291, 5.274], [7.701, 0.554, 7.578], [5.988, 5.991, 8.571], [3.509, 1.893, 8.526], [6.651, 0.346, 10.632], [6.498, 8.554, 11.951], [9.741, 7.435, 14.142], [0.524, 9.231, 5.403], [5.848, 9.453, 10.738], [3.575, 9.262, 12.592], [0.001, 3.41, 9.98], [8.339, 3.732, 8.349], [9.749, 6.147, 11.292], [3.242, 3.494, 8.536], [4.696, 9.592, 7.092], [5.389, 7.23, 6.322], [7.774, 2.646, 5.973], [4.857, 0.524, 6.391], [4.173, 8.086, 7.0], [8.608, 5.045, 10.763], [3.883, 7.493, 8.493], [3.593, 0.827, 5.407], [8.917, 3.701, 9.84], [3.352, 1.669, 12.951], [5.614, 7.176, 12.52], [1.544, 5.079, 7.361], [6.196, 0.616, 5.492], [8.544, 0.635, 12.416], [5.032, 3.106, 11.554], [9.98, 7.264, 10.129], [0.556, 6.672, 5.634], [9.209, 0.367, 9.809], [9.533, 9.029, 14.088], [10.387, 0.167, 5.76], [2.803, 8.039, 6.139], [2.924, 4.26, 7.13], [8.155, 0.912, 10.906], [10.269, 0.291, 7.37], [0.946, 4.601, 21.229], [8.49, 1.038, 21.986], [6.03, 4.56, 22.996], [0.669, 1.12, 20.552], [1.755, 6.306, 23.973], [4.964, 6.313, 21.545], [10.108, 3.593, 16.528], [1.282, 6.345, 20.315], [6.897, 5.985, 14.986], [3.364, 1.146, 17.775], [2.0, 2.499, 18.131], [8.394, 8.146, 22.014], [9.44, 1.057, 23.751], [3.574, 1.398, 19.984], [8.054, 5.265, 17.884], [6.028, 1.059, 23.004], [8.226, 2.807, 24.098], [3.084, 8.057, 23.934], [6.918, 6.312, 22.378], [4.005, 6.073, 18.36], [1.384, 4.787, 18.782], [1.755, 9.803, 23.977], [4.002, 8.043, 22.069], [6.918, 2.808, 22.378], [1.483, 3.024, 20.225], [8.224, 6.301, 24.093], [3.494, 4.067, 20.055], [6.779, 10.252, 16.324], [9.784, 3.075, 19.642], [9.953, 9.785, 19.404], [9.442, 4.558, 23.738], [2.564, 6.33, 22.108], [5.24, 2.767, 19.584], [3.08, 1.055, 23.924], [0.003, 2.799, 23.035], [1.35, 7.279, 18.329], [6.918, 9.809, 22.381], [8.35, 4.543, 21.927], [6.178, 4.554, 19.356], [8.223, 9.803, 24.104], [0.002, 6.305, 23.037], [0.002, 9.803, 23.046], [6.027, 8.059, 23.005], [0.715, 4.552, 24.811], [3.98, 4.609, 22.091], [3.979, 1.009, 22.088], [6.713, 9.726, 18.245], [8.341, 4.536, 19.786], [6.298, 6.407, 18.405], [7.357, 6.538, 20.358], [9.44, 8.057, 23.747], [8.941, 8.047, 20.038], [3.082, 4.559, 23.923], [2.909, 8.063, 20.264], [8.589, 1.231, 17.962], [2.459, 9.916, 22.047], [7.864, 8.007, 18.231], [5.289, 8.369, 18.472], [3.208, 8.022, 18.11], [4.974, 9.792, 21.544], [0.714, 1.058, 24.82], [9.117, 1.125, 19.995], [3.228, 8.177, 16.177], [0.853, 0.914, 15.852], [4.461, 3.157, 17.658], [1.754, 2.804, 23.971], [0.714, 8.052, 24.818], [7.494, 9.914, 20.209], [1.376, 9.696, 20.22], [5.008, 2.807, 21.63], [8.75, 1.485, 15.176], [2.54, 2.705, 22.108], [6.568, 2.194, 16.32], [0.378, 8.06, 20.92], [6.03, 5.635, 13.043], [4.294, 9.668, 11.177], [2.904, 6.686, 14.736], [6.864, 3.442, 12.662], [9.912, 1.8, 16.567], [7.235, 9.804, 14.122], [2.44, 9.976, 18.409], [5.862, 1.624, 14.057], [0.359, 0.542, 13.517], [9.773, 6.148, 19.648], [2.394, 3.505, 11.34], [5.524, 1.021, 18.346], [7.122, 4.004, 14.901], [10.274, 5.85, 17.1], [2.401, 4.941, 16.237], [7.258, 2.523, 20.309], [0.641, 6.885, 14.696], [3.037, 4.501, 17.89], [8.705, 6.794, 15.258], [5.75, 6.112, 16.506]]}, "structure_after_r2SCAN": {"cell_angstrom": [10.5, 10.5, 30.0], "elements": "O O Si O Si Si Si O O O O Si O O O O O O O Si O Si O Si O Si Si O O Si O Si O O O O O Si O O Si O Si Si O O Si O O O O Si Si O O O Si O Si O O O O O O O O Si O Si Si O O O O O Hf O O Hf Hf Hf O O Hf O O O O O Hf O O Hf Hf Hf Hf O O O O O Hf O Hf O O O Hf O O O O O O O Hf Hf Hf Hf Hf O Hf Hf O O O O O O Hf O O Hf O O O Hf O O Hf O O O La O O O La La Nb La O O La O O O O La O O O Nb O O", "tags": "1010111001001001011010101001001001000011101110100000010011100111011000101121211111112112222112121211112112212112222211111121211111112111122111111111111111111111111111", "positions_angstrom": [[3.485, 1.544, 10.099], [4.858, 1.587, 7.649], [5.222, 7.15, 9.418], [4.294, 5.002, 6.727], [0.732, 3.739, 11.414], [3.534, 2.599, 11.365], [4.142, 1.231, 14.011], [9.667, 4.363, 6.131], [8.791, 8.791, 8.275], [0.171, 2.742, 12.518], [9.619, 6.216, 7.795], [8.195, 3.984, 6.752], [5.143, 6.73, 10.951], [8.882, 0.385, 5.18], [7.023, 5.058, 6.396], [0.448, 5.339, 11.704], [2.601, 3.229, 5.915], [1.898, 9.607, 12.639], [7.957, 2.627, 10.64], [2.325, 1.642, 6.016], [5.975, 7.886, 14.142], [7.65, 1.052, 6.026], [4.318, 10.155, 13.626], [9.894, 7.629, 8.531], [3.868, 7.793, 12.75], [5.708, 5.776, 6.984], [1.197, 8.036, 6.255], [9.062, 6.936, 12.563], [0.794, 8.129, 7.853], [0.125, 5.529, 6.701], [6.019, 8.59, 9.376], [8.999, 10.402, 8.28], [2.305, 1.253, 7.619], [3.594, 1.489, 15.505], [0.942, 1.291, 5.274], [7.701, 0.554, 7.578], [5.988, 5.991, 8.571], [3.509, 1.893, 8.526], [6.551, 0.424, 10.544], [6.392, 8.69, 11.948], [9.482, 7.588, 14.011], [0.524, 9.231, 5.403], [5.778, 9.514, 10.67], [3.447, 9.37, 12.446], [-0.072, 3.473, 9.98], [8.339, 3.732, 8.349], [9.661, 6.211, 11.263], [3.242, 3.494, 8.536], [4.696, 9.592, 7.092], [5.389, 7.23, 6.322], [7.774, 2.646, 5.973], [4.857, 0.524, 6.391], [4.173, 8.086, 7.0], [8.524, 5.122, 10.716], [3.883, 7.493, 8.493], [3.593, 0.827, 5.407], [8.848, 3.751, 9.852], [3.213, 1.834, 12.808], [5.509, 7.332, 12.542], [1.544, 5.079, 7.361], [6.196, 0.616, 5.492], [8.428, 0.722, 12.373], [4.946, 3.304, 11.472], [9.992, 7.307, 10.119], [0.556, 6.672, 5.634], [9.131, 0.434, 9.798], [9.348, 9.184, 13.966], [10.387, 0.167, 5.76], [2.803, 8.039, 6.139], [2.924, 4.26, 7.13], [8.042, 0.992, 10.865], [10.269, 0.291, 7.37], [0.259, 4.962, 21.074], [7.724, 1.386, 21.768], [5.262, 4.91, 22.762], [-0.12, 1.452, 20.376], [0.987, 6.657, 23.739], [4.202, 6.66, 21.302], [9.616, 3.868, 16.171], [0.518, 6.703, 20.138], [6.548, 6.148, 15.124], [2.461, 1.486, 17.32], [1.085, 2.79, 17.965], [7.611, 8.459, 21.77], [8.672, 1.408, 23.517], [2.796, 1.752, 19.807], [7.308, 5.639, 17.501], [5.26, 1.41, 22.769], [7.458, 3.158, 23.863], [2.316, 8.408, 23.7], [6.15, 6.663, 22.144], [3.26, 6.437, 18.176], [0.657, 5.126, 18.622], [0.987, 10.154, 23.742], [3.243, 8.395, 21.853], [6.15, 3.159, 22.144], [0.696, 3.356, 20.05], [7.456, 6.652, 23.859], [2.755, 4.4, 19.843], [6.36, 10.568, 16.279], [9.041, 3.479, 19.548], [9.185, 10.124, 19.169], [8.674, 4.908, 23.504], [1.816, 6.704, 21.898], [4.448, 3.0, 19.356], [2.312, 1.406, 23.69], [-0.765, 3.15, 22.8], [0.616, 7.634, 18.142], [6.15, 10.16, 22.147], [7.573, 4.891, 21.676], [5.432, 4.802, 18.981], [7.455, 10.154, 23.87], [-0.766, 6.656, 22.803], [-0.766, 10.154, 22.812], [5.259, 8.41, 22.771], [-0.053, 4.903, 24.576], [3.216, 4.954, 21.869], [3.214, 1.359, 21.86], [5.894, 10.003, 18.122], [7.563, 4.893, 19.525], [5.491, 6.714, 18.166], [6.576, 6.814, 20.1], [8.672, 8.408, 23.512], [8.18, 8.367, 19.791], [2.314, 4.91, 23.688], [2.127, 8.407, 20.072], [8.163, 1.776, 17.725], [1.697, 10.262, 21.826], [7.062, 8.303, 18.03], [4.499, 8.647, 18.332], [2.448, 8.42, 17.942], [4.218, 10.139, 21.302], [-0.054, 1.408, 24.586], [8.379, 1.491, 19.779], [2.604, 8.622, 16.02], [0.785, 1.198, 15.901], [3.578, 3.359, 17.458], [0.986, 3.155, 23.737], [-0.054, 8.403, 24.584], [6.751, 10.259, 19.992], [0.606, 10.049, 20.01], [4.255, 3.158, 21.405], [8.721, 1.511, 15.05], [1.789, 3.05, 21.894], [6.115, 2.418, 16.289], [-0.409, 8.414, 20.708], [5.942, 5.811, 13.096], [4.199, 9.701, 11.029], [2.668, 6.956, 14.698], [6.735, 3.619, 12.667], [9.666, 2.119, 16.478], [7.073, 10.001, 14.122], [1.722, 10.34, 18.26], [5.687, 1.778, 13.972], [0.238, 0.636, 13.473], [9.01, 6.466, 19.425], [2.318, 3.647, 11.2], [4.834, 1.307, 18.182], [6.742, 4.174, 14.941], [9.756, 6.117, 16.877], [1.772, 5.242, 16.101], [6.503, 2.839, 20.072], [0.351, 7.03, 14.603], [2.333, 4.831, 17.782], [8.376, 7.025, 15.101], [4.952, 6.401, 16.236]]}, "run_times": ["melt and quench of 2 cells with the learned potential PET-MAD, 64 runs (166 atoms): 2,450 to 6,468 s each on 4 vCPUs (AMD EPYC, Intel Xeon).", "r²SCAN relaxation, 128 runs (166 atoms): 124 to 1,191 s each on 16 vCPUs (AMD EPYC, Intel Xeon).", "HSE06 single point, 4 runs (166 atoms): 526 to 824 s each on 16 vCPUs (AMD EPYC, Intel Xeon)."]}